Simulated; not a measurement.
{"formula": "ZnAl2O4", "space_group": "Fd-3m", "property": "point defect", "of": {"defect": "Mg on Al's site"}, "method": {"name": "r²SCAN supercell at one k-point, searched from several starting structures in PBEsol, corrected for its size, and set against HSE06's band edges, with the energies of the states that are stable or nearly so from a larger supercell of 182 atoms", "program": "VASP 6.6.1, with our DFT code for the band edges and the permittivity, and pydefect 0.10.1 for the correction", "known_error": "Twenty-four acceptors' levels were 0.26 eV from measured ones on average, and mostly too deep, and localised holes were up to 0.8 eV too deep; formation energies were 0.5 eV off for Schottky and Frenkel pairs, nearly all in halides, and a like calculation of neutral oxygen vacancies was 0.8 eV off; those tests had no larger supercell, with which 21 acceptors' error fell from 0.22 to 0.16 eV."}, "notes": ["Charges from +1 to −1 were calculated, in a supercell of 84 atoms whose images lie 9.9 Å apart. There, at one mean-value k-point, away from Γ, VASP relaxed eleven defect structures with PBEsol, and then, with r²SCAN, the best at each charge that the defect held. A relaxation stops, often at its first step in the second functional, once it is predicted to gain under 4 meV more in the first or 8 meV in the second, and that gain is counted. One that runs out of steps may have up to 50 meV left. The size correction (after Kumagai and Oba) uses a static permittivity of 8.6.", "The remaining notes are on the crystal's structure and ground state.", "The gap in r²SCAN is typically 20 to 30% too narrow, by our tests."], "caution": "Some of these results are doubtful; see the notes after them.", "structure": {"origin_choice": 2, "cell": {"a": 8.079}, "sites": [["Zn", "8a", 0.125, 0.125, 0.125], ["Al", "16d", 0.5, 0.5, 0.5], ["O", "32e", 0.2641, 0.2641, 0.2641]], "relaxed_in": "r²SCAN", "starting_structure": "a measured one from the Crystallography Open Database"}, "values": {"host_band_gap_eV": 5.99, "stable_charges": [0, -1], "further_charges_may_be_stable": true, "transition_levels": [{"charges": "0/-1", "above_valence_band_eV": 1.07, "below_conduction_band_eV": 4.92, "kind": "hole localised at the defect"}], "formation_energy_with_fermi_level_at_valence_band_top_eV": {"+1": 2.47, "0": 1.79, "-1": 2.86}, "formation_energy_with_fermi_level_in_mid_gap_eV": -0.13, "growth_for_these_energies": {"favours_the_defect": "most", "chemical_potentials_from_elements_at_0_K_eV": {"Mg": -4.85, "Al": -6.85}, "in_equilibrium_with": ["O₂ gas at 1000 K and 1 bar", "solid ZnO from the Materials Project", "solid MgO from the Materials Project"]}, "unpaired_electrons": {"0": 1, "-1": 0}, "capture_of_a_carrier": {"charge_before": 0, "captures": "electron", "zero_phonon_line_eV": 4.92, "relaxation_energy_eV": 0.88, "mean_phonon_energy_meV": 74, "huang_rhys_factor": 11.8, "classical_barrier_to_nonradiative_capture_eV": 4.66, "emission_peak_if_radiative_eV": 4.04, "emission_width_at_300_K_eV": 0.64}}, "ground_state": {"method": "r²SCAN", "program": "our DFT code", "energy_above_hull_meV_per_atom": 0, "magnetic_order": "none"}, "notes_on_the_results": {"notes": ["Aligned by the mean electrostatic potential, HSE06's valence-band top lies 0.95 eV below r²SCAN's, and its conduction-band bottom 0.25 eV above r²SCAN's, whose gap is 4.79 eV with the supercell's settings. Unless it is said below, a deep level stays put while those edges move, so its depth changes by that edge's shift.", "With r²SCAN, VASP also relaxed the states that are stable or nearly so in a larger supercell, of 182 atoms whose images lie 12.8 Å apart, and corrected them likewise. That changed their energies by −0.01 eV at 0 with the hole trapped and −0.02 eV at −1. The results include those changes, while the structures, the relaxation that follows a capture and any other state's energy are the first cell's. Counting from the valence-band top, the first cell alone gave (0/−1) at 1.08 eV.", "At the level (0/−1) the hole is localised on a single O (one with 2 Al, 1 Mg and 1 Zn neighbours). Its energy is taken from the orbital that it empties, in the distorted cell with that orbital filled, since r²SCAN would spread it out, and moves with the valence-band top from r²SCAN to HSE06. It isn't known whether the defect can turn positive, since no starting structure put a second hole into the first one's distortion.", "At a charge of −1, it has 6 O at 2.03 Å, where Al had 6 O at 1.91 Å. At a charge of 0 the defect has the localised hole. 52% of its orbital is on one O, with 12% on one Zn and 8% on another O nearby. The first O's 2 bonds to Al, of 1.87 Å, lengthen by 0.08 Å, its bond to Zn, of 1.92 Å, lengthens by 0.03 Å, and its bond to Mg, of 2.03 Å, lengthens by 0.17 Å.", "At a charge of +1 it or the atoms near it can rearrange, but the best such structure that was found misses being stable by 0.68 eV where it comes nearest: it has 6 O at 1.92 to 2.03 Å, where Al had 6 O at 1.91 Å, and 2 O atoms have moved 0.7 Å off their sites, and two O have formed a bond of 1.54 Å.", "At a charge of 0 the defect can capture an electron from the conduction-band bottom, which frees 4.92 eV. The atoms then move, by 1.2 amu^½ Å in mass-weighted distance, and give 0.88 eV to phonons, so the emission peaks at 4.04 eV. Of that relaxation, 0.38 eV is the correction for the cell's size, mostly for the ions' polarisation beyond it. The motion and its forces are only those within the cell. By the forces that set off that motion, the phonons' mean energy is 74 meV, and so the Huang–Rhys factor is 12. That makes the band 0.60 eV wide at half its height in the cold, and 0.64 eV at 300 K. The two states' parabolas cross 4.7 eV up, which is the classical barrier to capture without light. Any error in HSE06's gap passes into these energies. Stiff modes rule the phonons' mean energy, so the Huang–Rhys factor is a lower bound. In our tests in GaN, this method's emission peaks were 0.15 to 0.9 eV too low.", "Whether the perfect crystal traps a hole as deeply isn't known.", "O₂ is taken as no richer than at 1000 K and 1 bar, and all else is at 0 K. With the Fermi level less than 3.12 eV below the conduction-band bottom its energy is below zero, so it would form until it had pushed the Fermi level back.", "Only the nearest neighbours are listed, so longer bonds may be left out. HSE06 often makes so wide a gap too narrow, by a few tenths of an eV or, in the widest, by over 2 eV, so levels may lie further from one edge or both than is given, and one just inside the true gap may be missed. The edges' error also passes into the formation energies of charged states, and of those with a shallow or localised carrier."]}, "run_times": {"this_property": ["Our DFT code, r²SCAN single point (14 atoms, 4×4×4 k-mesh): 7 s on 4 vCPUs (Intel Xeon Platinum 8488C).", "Our DFT code, HSE06 single point (14 atoms, 4×4×4 k-mesh): 12 s on 16 vCPUs (AMD EPYC).", "Our DFT code, r²SCAN single point with band energies (14 atoms, 5×5×5 k-mesh, bands at 4 k-points): 7 s on 4 vCPUs (AMD EPYC).", "Our DFT code, r²SCAN DFPT Γ-point phonons, permittivity and Born charges with their ground state (14 atoms, 4×4×4 k-mesh, further k-points of its own for the field's response): 27 s on 4 vCPUs (Intel Xeon 6975P-C).", "pydefect, finite-size charge corrections, 18 runs: 2 to 4 s each on 4 vCPUs, summing to 47 s.", "Its runs, timed or not, include those on the perfect crystal, and any on an element, but not those behind its hull of competing phases."]}}